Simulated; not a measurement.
{"fragment": "Al(CH3)2", "formula": "AlC2H6", "covered_by": "acac*, 5 in the cell, or 2.5 a nm²", "abbreviations": {"acac": "acetylacetonate, C5H7O2"}, "face": "Al₃Sc(111)", "about": "Part of a network of reactions for the thermal atomic layer deposition of Al3Sc on itself. The slab was cut from the crystal at rev-vdW-DF2's lattice (a = 4.094 Å), and is 7.3 Å thick, with its lowest 50% of atoms held and Al and Sc outermost. In rev-vdW-DF2 it had the lowest surface energy of 9 endings of 5 low-index faces that aren't polar, each in its smallest cell, at chemical potentials midway between those of the film's equilibria with its two neighbouring solids. In rev-vdW-DF2's tests of this slab with Cl, CO and an adatom, a finer k-mesh than the energies' moved an energy of adsorption by up to 0.03 eV (2.3%), a wider cell (where the site was the same) by 0.04 eV (2.8%), and more held layers by 0.11 eV (7.6%), where the percentages are of those energies' mean size.", "method": "Plane-wave PAW DFT in our DFT code. rev-vdW-DF2 made the structures and vibrations, from starts that learned potentials proposed, and r²SCAN+rVV10, optB88-vdW and RPBE are single points on those structures. optB88-vdW is close kin to rev-vdW-DF2, so their agreement shows little. RPBE has no dispersion, so it binds large fragments too weakly, to the slab and to each other. A star marks what is adsorbed. Energies are electronic, with no zero-point energy unless they say so. PET-MAD ran with D3 dispersion. The slab is Al84Sc28, with its lowest 56 atoms held, in a cell of 2.03 nm² by 27.5 Å, with a dipole correction. Its k-mesh is 2×2 shifted for structures and 2×2 shifted for energies, which are extrapolated from a Gaussian smearing of 0.2 eV. Each energy had a search for lower electronic states. rev-vdW-DF2's also tested for a magnet, and the other methods have spin only where it found one. In a bond or a structure the slab's atoms are marked (s) and the layer's (l), and z is from the slab's highest atom under the layer alone. Atoms count as bonded within 1.22 times the sum of their covalent radii plus 0.1 Å, and hollows of different stacking aren't told apart. Wavenumbers are with the slab held still, so by the reduced mass the stretch of a bond to one of its atoms is too low, by up to about half where that atom is much the lighter. The layer is held still too, so the stretch of a heavy atom's bond to one of its light atoms can be several times too low. The layer's copies are spectators, and whatever the equation names is added to them. Every structure has that same count, which stay whole on the slab but are arranged anew, and its energy is taken against the layer alone, as its own search arranged it, which needn't be the lowest way. What is added can squeeze the spectators into the rest of a small cell, which can cost more than on a wide face at this coverage. Only a metal atom that is added, bare or in a complex, may bond to spectators, and not if one of its ligands is their like. Any other bond to one counts as another species, and so as another step. Whether such a layer would form, or last at a process's temperature, isn't tested here.", "the_layer_alone_in_rev-vdW-DF2": {"copies_by_their_bonds": {"C to 1 Al; O to 1 Al and 1 Sc (×2)": 3, "C to 1 Al; O to 1 Al and 1 Sc; O to 2 Al and 1 Sc": 1, "O to 1 Al and 1 Sc; O to 1 Sc": 1}}, "known_errors": ["Against 9 binding energies of H, O and small molecules on Ru, Rh and Ir, derived from measurements, the mean absolute error was 0.33 eV (29% of the mean size) in rev-vdW-DF2, 0.49 (43%) in r²SCAN+rVV10, 0.33 (29%) in optB88-vdW and 0.29 (25%) in RPBE. In rev-vdW-DF2, all of them were too strong. RPBE's error is mostly that of NH₃ and two alkanes, which it binds too weakly or not at all. In rev-vdW-DF2, 7 differences between them of over 0.2 eV (0.61 on average) were 25% off, and 100% had the right sign. So rev-vdW-DF2 missed our pass mark (0.2 eV and 25%, with differences under 50% off and 85% right in sign). Trends between faces are barely tested. No measured case had a halogen, a precursor or a large ligand, or was on Mo or a compound.", "In all 26 whole reactions that were checked against tabulated enthalpies (of metal halides, carbonyls and RuO₄), all four methods put the way from the gaseous precursor to the film too far uphill, by a mean 1.6 to 1.9 eV a molecule (47% to 57% of the mean size). Their spread doesn't show this error, and how it's shared among the steps is unknown.", "That check is of clean faces. Among spectators only two values were checked, water's binding among O on Ru and CO's barrier to burning among O on Rh (with 0.44 of a layer, against the measured 0.5), and the mean absolute error was 0.18 eV (20% of the mean size) in rev-vdW-DF2, 0.33 (37%) in r²SCAN+rVV10, 0.18 (21%) in optB88-vdW and 0.27 (30%) in RPBE. These are too few for a pass.", "A lower arrangement may exist. A fragment that is no step's reactant has seldom had such a start.", "Of 161 random states and tops on covered faces, a search twice as long from another seed found one lower by over 0.1 eV for 29 (18%), by 1.12 eV at most, and only a higher one for 25. It found one for 1 of the 2 that had none.", "In 14 random cases with no spin in the narrower cells, VASP's r²SCAN+rVV10 gave the saddles' heights over their two ends within 0.008 eV of this program's on average (1.0% of their mean size), and 0.04 eV at worst."], "search": "The learned potential PET-MAD relaxed 70 starts, and then 48 changes to the lowest. Some were set aside, as a spectator broke up (1 start); it broke up (1 start). Another learned potential relaxed the lowest again. DFT relaxed 4 of the proposed structures.", "reaction": "Al(solid) + 2 CH4(g) → Al(CH3)2* + H2(g)", "its_energy_eV": {"covered": {"rev-vdW-DF2": 0.07, "r²SCAN+rVV10": 0.23, "optB88-vdW": -0.26, "RPBE": 0.64, "range": "0.90 eV, 300% of their mean size (0.49 eV without RPBE)", "signs": "differ"}, "clean": {"rev-vdW-DF2": 0.29, "r²SCAN+rVV10": 0.33, "optB88-vdW": 0.14, "RPBE": 0.91}}, "rise_from_the_clean_face_eV": {"rev-vdW-DF2": -0.23, "r²SCAN+rVV10": -0.09, "optB88-vdW": -0.4, "RPBE": -0.27, "range": "0.31 eV, 125% of their mean size (0.31 eV without RPBE)", "signs": "agree"}, "in_rev-vdW-DF2": {"bonded": "no bond to the slab; Al to a spectator's O; Al to a spectator's C", "bonded_on_the_clean_face": "Al to 2 Al and 1 Sc; C to 1 Sc", "bonds_to_the_slab_Å": "none, and the nearest contact is 3.42 Å", "own_bonds_Å": {"Al1–C2": 1.99, "C2–H3": 1.1, "C2–H4": 1.1, "C2–H5": 1.1, "Al1–C6": 1.98, "C6–H7": 1.1, "C6–H8": 1.1, "C6–H9": 1.1}, "bader_charge_e": 0.79, "bader_charges_e": {"Al1": 2.33, "C2": -0.67, "H3": -0.03, "H4": -0.03, "H5": -0.03, "C6": -0.67, "H7": -0.03, "H8": -0.04, "H9": -0.03}, "work_function_eV": {"the_layer_alone": 3.25, "with_it": 3.43}, "wavenumbers_cm-1": "66 134 149 156 197 199 209 290 329 565 566 598 658 662 707 1159 1171 1395 1403 1408 1411 2907 2911 2966 2975 2984 2997", "to_the_nearest_spectators_Å": ["Al1–O(l) 1.88", "Al1–C(l) 2.07", "H7–H(l) 2.17"], "structure_Å": "Al1 0.00 0.00 3.30; C2 -1.18 -0.03 4.90; H3 -0.80 0.69 5.65; H4 -2.23 0.25 4.69; H5 -1.19 -1.01 5.40; C6 1.86 -0.59 3.65; H7 2.49 -0.61 2.74; H8 1.92 -1.59 4.12; H9 2.33 0.12 4.35; O(l) -0.82 -0.80 1.81; C(l) 0.00 1.89 2.44; H(l) 4.44 -1.55 2.64"}, "notes": ["Some of the clean face's values are from a cell of another width.", "Al(CH3)2* is bound differently on the clean face (Al to 2 Al and 1 Sc; C to 1 Sc), so the two faces' values are of unlike states."], "run_times": ["a search for a fragment's layers with the learned potential PET-MAD (252 atoms): 11,792 s on 16 vCPUs (AMD EPYC).", "anneals by molecular dynamics, and relaxations with a learned potential, and not DFT (182 atoms): 120 s on one shared H100.", "relaxations with a learned potential, and not DFT, 2 runs (182 to 191 atoms): 3 s each on one shared H100.", "rev-vdW-DF2 relaxation of a slab in our DFT code, 8 runs (182 to 191 atoms): 221 to 840 s each on 16 vCPUs (AMD EPYC, Intel Xeon).", "rev-vdW-DF2 single point on a slab in our DFT code, with a search for lower electronic states, 3 runs (182 to 191 atoms): 51 to 928 s each on 16 vCPUs (AMD EPYC, Intel Xeon).", "a search for a fragment's poses with the learned potential PET-MAD (121 atoms): 656 s on 16 vCPUs (AMD EPYC).", "a search for a fragment's poses among spectators with the learned potential PET-MAD (191 atoms): 2,073 s on 16 vCPUs (Intel Xeon).", "r²SCAN+rVV10 single point on a slab in our DFT code, with a search for lower electronic states, 2 runs (182 to 191 atoms): 175 to 183 s each on 16 vCPUs (AMD EPYC).", "optB88-vdW single point on a slab in our DFT code, with a search for lower electronic states, 2 runs (182 to 191 atoms): 66 to 94 s each on 16 vCPUs (AMD EPYC).", "RPBE single point on a slab in our DFT code, with a search for lower electronic states, 2 runs (182 to 191 atoms): 38 to 45 s each on 16 vCPUs (AMD EPYC).", "rev-vdW-DF2 force constants of an adsorbate by finite differences in our DFT code, 2 runs (191 atoms): 767 to 826 s each on 16 vCPUs (AMD EPYC)."]}